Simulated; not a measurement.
{"formula": "C30H28O4S4", "space_group": "P-1", "property": "refractive index and optical absorption", "method": {"name": "r²SCAN+rVV10 by independent particles, moved to HSE06's gap, without excitons, local fields, phonons or spin–orbit coupling", "program": "dft", "known_error": "In our tests on three crystals of molecules or rare-gas atoms the refractive index was 6 to 9% too high, partly because their relaxed cells are denser than the measured ones."}, "notes": ["Local fields, which are strong in a molecule or a molecular ion, would lower the index most along its bonds, and can halve the birefringence, though they hardly changed a carbonate's.", "The onsets rest on HSE06's gap, which is too narrow in such crystals, and leave out excitons, which lower a real edge and so take back much of that error, or reverse it. In our two tests, that gap lay 0.3 and 0.4 eV above the measured edge of absorption.", "Coordinates of k are in the reciprocal axes of the conventional cell.", "The remaining notes are on the crystal's structure and ground state.", "In a crystal of molecules, the gap in r²SCAN+rVV10 was typically 35 to 45% narrower than by G₀W₀ in our tests."], "structure": {"cell": {"a": 8.454, "b": 9.064, "c": 9.95, "alpha": 104.05, "beta": 106.06, "gamma": 108.66}, "sites": [["C", "2i", 0.0395, 0.2818, 0.004], ["C", "2i", 0.0459, 0.8271, 0.8142], ["C", "2i", 0.0715, 0.8418, 0.9624], ["C", "2i", 0.0943, 0.3166, 0.3035], ["C", "2i", 0.179, 0.4231, 0.12], ["C", "2i", 0.2064, 0.4408, 0.2687], ["C", "2i", 0.2114, 0.0311, 0.5337], ["C", "2i", 0.2198, 0.9353, 0.6238], ["C", "2i", 0.249, 0.9942, 0.4053], ["C", "2i", 0.267, 0.8004, 0.5847], ["C", "2i", 0.2975, 0.8626, 0.3667], ["C", "2i", 0.3069, 0.7662, 0.4562], ["C", "2i", 0.3107, 0.4666, 0.8073], ["C", "2i", 0.3848, 0.654, 0.8926], ["C", "2i", 0.4264, 0.7574, 0.7983], ["H", "2i", 0.017, 0.2672, 0.8881], ["H", "2i", 0.1807, 0.9532, 0.0522], ["H", "2i", 0.1728, 0.1336, 0.5632], ["H", "2i", 0.2138, 0.4425, 0.5112], ["H", "2i", 0.1733, 0.4185, 0.7243], ["H", "2i", 0.2412, 0.0703, 0.3368], ["H", "2i", 0.2683, 0.5208, 0.097], ["H", "2i", 0.2886, 0.6826, 0.9366], ["H", "2i", 0.3061, 0.3979, 0.8832], ["H", "2i", 0.3326, 0.8351, 0.2694], ["H", "2i", 0.3955, 0.4371, 0.749], ["H", "2i", 0.4683, 0.8902, 0.8602], ["H", "2i", 0.4664, 0.258, 0.2382], ["H", "2i", 0.4891, 0.3036, 0.0111], ["O", "2i", 0.1191, 0.331, 0.4458], ["O", "2i", 0.2645, 0.6988, 0.6659], ["S", "2i", 0.1812, 0.003, 0.7887], ["S", "2i", 0.3934, 0.6129, 0.4189]], "relaxed_in": "r²SCAN+rVV10", "starting_structure": "a measured one from the Crystallography Open Database"}, "values": {"refractive_index_at_long_wavelengths": 1.85, "electronic_permittivity": 3.43, "refractive_index_at_589_nm": 1.92, "refractive_index_at_589_nm_by_polarisation": {"at 25° from a": 1.73, "at 33° from b": 1.93, "at 15° from c": 2.07}, "birefringence_at_long_wavelengths": 0.289, "birefringence_at_589_nm": 0.342, "abbe_number": 18, "onset_of_direct_absorption_at_1_per_μm_eV": 3.94, "onset_above_band_gap_eV": 0.02, "onset_of_direct_absorption_at_10_per_μm_eV": 4.04, "direct_absorption_at_589_nm_per_μm": 0, "efficiency_of_an_ideal_solar_cell_0.5_μm_thick_by_direct_absorption_percent": 0.1}, "ground_state": {"method": "r²SCAN+rVV10", "program": "dft", "energy_above_hull_meV_per_atom": 189, "magnetic_order": "none"}, "notes_on_the_results": {"notes": ["Every transition is moved up by 0.75 eV, which makes the least direct gap 3.94 eV, as in HSE06. The band gap in HSE06 is 3.91 eV, and without phonons nothing is absorbed between the two.", "The transition across r²SCAN+rVV10's least direct gap, at the zone-boundary point k = (0.5, 0, −0.5), is forbidden or nearly so: its Kane energy 2|p|²/m is under 0.01 eV. The first transition at that point whose mean Kane energy is 1 eV or more lies 0.19 eV higher.", "Some polarisation reaches 1 per μm at 3.94 eV, and at 4.18 eV all of them do, a spread of 0.25 eV. The first polarisation lies at 24° from c and the last at 46° from a, 81° apart.", "Up to 11 eV, the mean ε₂, smoothed by 0.1 eV, has peaks of 3.0 at 4.2 eV, 3.6 at 5.0 eV and 3.5 at 5.7 eV."]}, "run_times": {"this_property": ["HSE06 single point with band energies (66 atoms, 12 k-points, bands at 6 k-points): 59 s on 32 vCPUs (Intel Xeon).", "r²SCAN+rVV10 single point with independent-particle optics (66 atoms, 36 k-points, 256 bands, k·p interpolation between the k-points): 1.7 min on 16 vCPUs (Intel Xeon).", "r²SCAN+rVV10 single point with independent-particle optics (66 atoms, 36 k-points, 1 k-point for the optics, 92 empty bands): 43 s on 16 vCPUs (Intel Xeon).", "Together these used 71 vCPU-minutes."]}}